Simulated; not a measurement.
{"title": "Selective deposition: binding and first reactions of NMe₃ [trimethylamine] on bare W(110)", "notation": "A star marks what is bound to the surface.", "series": [{"series": "Selective deposition: NMe₃ [trimethylamine] on each surface", "what_changes": "the surface"}, {"series": "Selective deposition: each inhibitor on bare W(110)", "what_changes": "the inhibitor"}], "method": {"slab": "The slab was cut from the bulk crystal, with 4 atomic layers. The lowest 2 are held at the bulk's places. For this record DFT relaxed all but the 32 held atoms of the slab's 64 (W₆₄), in a periodic cell of 10.95 by 10.95 Å at 109° (1.13 nm²) that is 25 Å high.", "dft": "Plane-wave PAW DFT, with a cutoff of 510 eV (around which the plane waves fade out), a 3×3 mesh of k-points centred on Γ, Gaussian smearing of 0.2 eV and a dipole correction. Each gas is one molecule in a box, at the same cutoff. Structures were converged on r²SCAN+rVV10's own forces, to 0.03 eV/Å unless a doubt says otherwise, by our optimiser, in which a learned potential only chooses the next point. Each energy is then a single point with a search for lower electronic states, magnetic ones included. The values in optB88-vdW, rev-vdW-DF2 and RPBE are such single points on r²SCAN+rVV10's structures, and not those methods' own minima or saddles. RPBE has no dispersion term, so can put a state that dispersion binds, as it does a large adsorbed molecule, far too high.", "search_for_poses": "Poses of the whole molecule were proposed by the learned potential PET-MAD-S 1.6.0 and another learned potential, from 240 starts and by brief heating. DFT relaxed 3 of the lowest. The bound state is the lowest that stayed whole, of those and of the reactions' own starts, and a lower one may exist.", "search_for_reactions": "The sorts of reaction were chosen by rule, from the molecule's groups and the face's sites. Each was searched with the potential PET-MAD (PET-MAD-S 1.6, learned from r²SCAN without spin), with D3(BJ) added, from many docked starts at a few sites of each kind and from the lowest poses, by climbing from half-made bonds and by driving them. DFT followed the likeliest paths of the likeliest sorts, going by their tops and by how firmly their products are held. A product is its own path's, and a lower one may lie at another site. A saddle has a negative curvature in DFT, and was followed down on both sides. No barrier was searched for between the gas, the bound state and a path's own start. A lower path, or another reaction altogether, may exist.", "warnings": "The optimiser's points go through the program's interface for dynamics, which can warn of a trajectory's energy whenever the search jumps to an unrelated structure. A real change of electronic state at a given structure shows against its single point, and is then listed as a doubt.", "states": "All of these are r²SCAN+rVV10's, unless a key names another method. An atom's number is its place in the cell, and a bonded neighbour is any atom within about 1.3 times the sum of the covalent radii, which at a saddle can be a mere contact. Energies count from the surface before the step, with any arriving gas far away. An imaginary wavenumber is from DFT's curvature along a direction that the optimiser's model gave, so its size is a lower limit. Where a molecule has no bound empty level, its LUMO is a state of its box. A d band's centre is taken from 10 eV below the Fermi level to 5 eV above. The dipole is the whole cell's, and is positive where its positive end is on top. Lists of vibrations hold the other atoms still, and so can give a smaller imaginary one. Positions are those of the molecule and the atoms that hold it, with the vacuum along +z."}, "known_errors": ["This method's transition states missed our check against measurements: r²SCAN+rVV10 put 18 of 19, mostly of small molecules on silicon and metals, lower against the gas than experiments do, and was off by 0.38 eV on average (76% of their mean size, or 3.7 decades in a rate at 250 °C), and rev-vdW-DF2 by 0.30 eV (59%). A second check judged r²SCAN+rVV10's mean errors by pass marks that we fixed beforehand. Its measurements are mostly of small molecules, and its desorptions mostly of weakly bound ones, near 200 K. The 55 free-energy barriers to desorption from metals were 22% off, mostly too high, which passes, but is no better than guessing one value for all (rev-vdW-DF2 was 30% off, mostly too low, and misses). Without Au and Ag r²SCAN+rVV10's error is 32%, which would miss. The 31 on bare oxides and graphite were 18% off, which passes (rev-vdW-DF2 was 29% off, and misses). The 20 prefactors of desorption were 1.5 decades off, mostly too high, which only just passes, but is no better than guessing one value for all. The 16 free-energy barriers to a first reaction on metals were 26% off, mostly too low, which misses (rev-vdW-DF2 was 26% off, mostly too low, and misses). The 14 free-energy barriers to a layer's decomposition on metals were 51% off, mostly too high, which misses, and is no better than guessing one value for all (rev-vdW-DF2 was 50% off, and misses). The worst was four times too high, in a perfect layer that left its fragments no free site, and 3 more layers gave no value. The 10 chances that a precursor reacts at a collision were 4.2 decades off, too high in 8, which misses, and is no better than guessing one value for all (rev-vdW-DF2 was 4.0 decades off, too high in 8, and misses). About half of those references are our estimates from the dose that saturates a face, whereas the calculation is for its best site. The 12 chances that H₂ or CH₄ reacts at a collision with a metal were 1.6 decades off, too high in 12, which passes (rev-vdW-DF2 was 1.0 decades off, too high in 10, and passes). The 43 full layers' densities were 27% off, which misses. On metals the outcome was right for 42 of 43 molecules that react on heating, and 18 of 27 that leave whole, which misses. Another 5 of its slowest cases hadn't ended. No rate was checked for a precursor of Mo, Ru or Hf, on a native oxide, or for any precursor on a layer.", "In r²SCAN+rVV10, 39 bound states moved by 0.02 eV on average (1% of the binding), and by 0.2 eV at most. The tops of 34 fastest reactions moved by 0.11 eV (11% of the barrier): four were lower by 0.1 to 0.5 eV, and three were higher, the worst by 0.8 and 1.2 eV. Once a slower reaction's top fell by 0.5 eV, which made it the fastest. Both searches share their potentials and their rules for sites, so they can miss the same path.", "Outside the rates, energies are electronic ones, extrapolated to no smearing, with no zero-point, thermal or entropy terms and no spin–orbit coupling. They hold for this slab and coverage, and the slab's size wasn't varied for this case.", "The face is one ideal slab, without steps, defects or impurities other than any that its description names, and it carries one such molecule in each cell.", "These are calculated steps on ideal slabs, and no forecast of whether or where a film grows, even where the methods agree. A rule that we built on such steps called 22 of 50 published cases of selective deposition rightly (44%), where always saying “no selectivity” gets 25."], "binding": {"value": {"quantity": "adsorption energy, which is negative where it binds. With its sign turned it's the barrier to desorption, if none lies in the way of adsorption", "eV": {"r²SCAN+rVV10": -1.43, "optB88-vdW": -1.27, "rev-vdW-DF2": -1.23, "RPBE": -0.15}, "agreement": "The slab's 3 methods with dispersion agree on the sign, and span 0.20 eV, or 14% of r²SCAN+rVV10's value. RPBE, without dispersion, has the same sign as r²SCAN+rVV10."}, "relaxed_poses_above_the_lowest_in_r²SCAN+rVV10_eV": "0.00, 0.00, 0.02. These are the relaxations' own energies, before any search for a lower magnetic state.", "held_by": "1 bond between its N and the face's W", "shortest_distances_Å": {"its N to the face's W": 2.39}, "states": {"the surface alone": {"bonded_neighbours_Å": {"W49": "10 W at 2.68 to 3.16", "W53": "10 W at 2.68 to 3.16"}, "bader_charges_e": {"W49": -0.06, "W53": -0.06}, "work_function_eV": 4.99, "d_band_centres_from_the_fermi_level_eV": {"W49": -0.2, "W53": -0.2}, "dipole_e_Å": 0.06}, "the free molecule": {"bonded_neighbours_Å": {"N66": "C65 1.45, C68 1.45, C67 1.45", "H75": "C68 1.09"}, "bader_charges_e": {"N66": -1.04, "H75": -0.01}, "homo_lumo_gap_eV": {"r²SCAN+rVV10": 4.96}}, "the bound molecule": {"bonded_neighbours_Å": {"W49": "N66 2.39, 10 W at 2.75 to 3.19", "W53": "10 W at 2.66 to 3.19", "N66": "C65 1.48, C68 1.48, C67 1.48, W49 2.39", "H75": "C68 1.10"}, "bader_charges_e": {"W49": 0.21, "W53": -0.06, "N66": -1.06, "H75": 0.01, "sum over the atoms from the gas": 0.0}, "work_function_eV": 3.89, "dipole_e_Å": 0.74}}, "vibrations": {"method": "r²SCAN+rVV10, harmonic, with imaginary wavenumbers written as negative", "moving_atoms": "C3H9N", "zero_point_energy_less_the_reactants_eV": 0.05, "wavenumbers_per_cm": [3098, 3096, 3093, 3059, 3027, 3023, 2968, 2958, 2953, 1489, 1485, 1478, 1461, 1447, 1446, 1443, 1409, 1404, 1242, 1241, 1217, 1102, 1100, 1042, 989, 988, 826, 512, 430, 427, 377, 367, 311, 237, 225, 168, 68, 52, 29]}, "positions_Å": "W49 3.65 5.16 12.78; W53 6.41 5.17 12.62; C65 3.64 3.71 15.70; N66 3.76 5.09 15.17; C67 2.68 5.89 15.79; C68 5.05 5.62 15.69; H69 2.68 3.29 15.40; H70 4.45 3.09 15.30; H71 3.72 3.72 16.79; H72 2.76 6.93 15.47; H73 2.76 5.84 16.88; H74 1.71 5.50 15.47; H75 5.88 5.04 15.28; H76 5.07 5.55 16.78; H77 5.15 6.67 15.39"}, "reactions": [{"sort": "scission of one of its C–H bonds", "equation": "NMe₃ → C₃H₈N* + H*, by C–H scission", "reacting_bonds": {"where_the_path's_search_began": "at a C bonded to three H and one N, with the molecule's H brought to a W atom bonded to ten W, and its C to a W atom bonded to ten W", "bonds_to_break": ["C68–H77"], "pairs_that_the_search_drew_together": ["H77–W50", "C68–W49"]}, "outcome": "One saddle was found on the path. The product has a lower form, which a learned potential found and DFT relaxed, and the way to it wasn't calculated. The reaction energy is that form's.", "values": [{"quantity": "barrier, from the bound molecule to the highest saddle", "eV": {"r²SCAN+rVV10": 0.56, "optB88-vdW": 0.66, "rev-vdW-DF2": 0.57, "RPBE": 0.7}, "agreement": "The slab's 3 methods with dispersion span 0.10 eV, or 18% of r²SCAN+rVV10's value."}, {"quantity": "energy of the highest saddle, from the reactants apart", "eV": {"r²SCAN+rVV10": -0.86, "optB88-vdW": -0.6, "rev-vdW-DF2": -0.66, "RPBE": 0.55}, "agreement": "The slab's 3 methods with dispersion agree on the sign, and span 0.26 eV, or 30% of r²SCAN+rVV10's value. RPBE, without dispersion, has the opposite sign to r²SCAN+rVV10."}, {"quantity": "reaction energy with all the products on the surface, from the reactants apart", "eV": {"r²SCAN+rVV10": -2.44, "optB88-vdW": -1.91, "rev-vdW-DF2": -2.02, "RPBE": -0.73}, "agreement": "The slab's 3 methods with dispersion agree on the sign, and span 0.53 eV, or 22% of r²SCAN+rVV10's value. RPBE, without dispersion, has the same sign as r²SCAN+rVV10."}], "states": [{"state": "the path's start", "is": "a minimum", "energy_eV": -1.43, "lengths_Å": {"C68–H77": 1.09, "H77–W50": 3.01, "C68–W49": 3.34}, "bonded_neighbours_Å": {"W49": "10 W at 2.66 to 3.19", "W50": "10 W at 2.65 to 3.18", "C68": "H77 1.09, H75 1.10, H76 1.10, N66 1.48", "H77": "C68 1.09"}, "bader_charges_e": {"W49": -0.05, "W50": -0.08, "C68": 0.32, "H77": 0.02, "sum over the atoms from the gas": -0.01}, "work_function_eV": 3.89, "dipole_e_Å": 0.74, "other_bonds_since_the_reactants": "W61–N66 formed"}, {"state": "the saddle", "is": "a saddle", "energy_eV": -0.86, "lengths_Å": {"C68–H77": 1.46, "H77–W50": 2.14, "C68–W49": 2.41}, "imaginary_wavenumber_per_cm": 1076, "bonded_neighbours_Å": {"W49": "H77 1.83, C68 2.41, 10 W at 2.72 to 3.22", "W50": "H77 2.14, 10 W at 2.63 to 3.22", "C68": "H75 1.09, H76 1.09, N66 1.48, W49 2.41", "H77": "W49 1.83, W50 2.14"}, "bader_charges_e": {"W49": 0.22, "W50": 0.01, "C68": 0.06, "H77": -0.15, "sum over the atoms from the gas": -0.34}, "work_function_eV": 3.91, "dipole_e_Å": 0.73, "other_bonds_since_the_reactants": "W61–N66 formed"}, {"state": "the path's end", "is": "a minimum", "energy_eV": -1.96, "lengths_Å": {"C68–H77": 2.56, "H77–W50": 1.92, "C68–W49": 2.34}, "bonded_neighbours_Å": {"W49": "H77 2.07, C68 2.34, 10 W at 2.68 to 3.24", "W50": "H77 1.92, 10 W at 2.62 to 3.23", "C68": "H76 1.09, H75 1.09, N66 1.49, W49 2.34, W61 2.55", "H77": "W54 1.92, W50 1.92, W49 2.07"}, "bader_charges_e": {"W49": 0.31, "W50": 0.12, "C68": -0.08, "H77": -0.5, "sum over the atoms from the gas": -0.88}, "work_function_eV": 3.95, "dipole_e_Å": 0.7, "other_bonds_since_the_reactants": "W49–H77, W54–H77, W61–N66 and W61–C68 formed"}, {"state": "the settled product", "bonded_neighbours_Å": {"W49": "C68 2.30, 10 W at 2.68 to 3.19", "W50": "H77 2.07, C68 2.44, 10 W at 2.70 to 3.17", "C68": "H75 1.11, H76 1.12, N66 1.50, W49 2.30, W50 2.44, W61 2.57", "H77": "W54 1.91, W55 2.02, W50 2.07"}, "bader_charges_e": {"W49": 0.17, "W50": 0.23, "C68": -0.21, "H77": -0.5}, "work_function_eV": 3.88, "dipole_e_Å": 0.75}], "vibrations_at_its_top": {"method": "r²SCAN+rVV10, harmonic, with imaginary wavenumbers written as negative", "moving_atoms": "C3H9NW", "zero_point_energy_less_the_reactants_eV": -0.12, "wavenumbers_per_cm": [3111, 3101, 3079, 3048, 3038, 3012, 2969, 2965, 1728, 1486, 1478, 1465, 1453, 1444, 1421, 1412, 1257, 1239, 1192, 1152, 1103, 1076, 1002, 973, 836, 747, 608, 538, 458, 438, 380, 318, 310, 226, 213, 147, 137, 131, 122, 93, 55, -1080]}, "positions_Å": {"the saddle": "W49 3.67 5.18 12.74; W50 2.75 7.79 12.60; W61 0.89 5.16 12.75; C65 1.02 3.93 15.73; N66 1.43 5.16 15.01; C67 0.85 6.32 15.74; C68 2.91 5.26 15.02; H69 -0.06 3.83 15.68; H70 1.47 3.06 15.26; H71 1.35 3.99 16.78; H72 1.20 7.25 15.29; H73 1.17 6.28 16.79; H74 -0.23 6.28 15.68; H75 3.36 4.27 15.16; H76 3.26 5.90 15.83; H77 3.26 6.34 14.10", "the settled product": "W49 3.68 5.16 12.65; W50 2.70 7.75 12.69; W54 5.51 7.74 12.64; W55 4.55 10.33 12.67; W61 0.89 5.17 12.75; C65 1.48 4.28 15.75; N66 1.28 5.48 14.92; C67 0.46 6.44 15.68; C68 2.58 6.07 14.46; H69 0.52 3.78 15.88; H70 2.17 3.59 15.25; H71 1.90 4.56 16.72; H72 0.38 7.38 15.13; H73 0.93 6.64 16.65; H74 -0.54 6.02 15.82; H75 3.43 5.55 14.96; H76 2.65 7.12 14.85; H77 4.24 8.65 13.74"}}], "rates": {"about": "Rates are by transition-state theory, from each named method's energies on r²SCAN+rVV10's structures, with a value for each temperature. The spread is the range of the methods' logarithms. rev-vdW-DF2 and optB88-vdW are close kin, so their agreement shows little. Gases are ideal, with their translation, rigid rotation, symmetry number and spin. Calculated vibrations are r²SCAN+rVV10's harmonic ones, of the whole molecule and of the surface's light atoms that it engages. A small imaginary one counts as real, and any under 50 cm⁻¹ is raised to that. Every site is taken to cover 0.2 nm², to match the calculated one, to ignore its neighbours and to trap each molecule that strikes it while it's empty. Desorption follows from that by detailed balance. “At once” marks a constant over kT/h, about 10¹³ s⁻¹, where this theory fails and no spread is given. A reaction's rate is how fast an unreacted site is converted for good, if that were its only reaction. A product can fall back until its by-product leaves, or until a further step uses it up, which is assumed to take a second. Only the time that a site spends unreacted is counted, so a rate can exceed that step's. An H atom that splits off an arriving molecule on a metal is assumed not to return. The rate includes the wait for a molecule, so it can't exceed the collisions, and methods that all reach that limit may still differ on the barrier. Tunnelling, other conformers and a weakly bound molecule's free gliding are left out, so the spread isn't the whole error. These are single steps on an ideal face, and not rates of growth.", "celsius": [150, 250, 350, 450], "gas_pressure_Pa": 10, "log10_collisions_with_a_site_per_second": [4.5, 4.5, 4.4, 4.4], "the_whole_molecule": {"vibrations": "calculated", "entropy_of_adsorption_J_per_mol_K_at_250_C_and_1_bar": -167, "desorption": {"log10_prefactor_per_second_at_250_C": 17.0, "arrhenius_activation_energy_eV_at_250_C": {"r²SCAN+rVV10": 1.32, "rev-vdW-DF2": 1.12, "optB88-vdW": 1.16}, "log10_rate_constant_per_second": {"r²SCAN+rVV10": [1.2, 4.3, 6.3, 7.7], "rev-vdW-DF2": [3.6, 6.2, 7.9, 9.1], "optB88-vdW": [3.1, 5.8, 7.6, 8.8], "spread": [2.4, 1.9, 1.6, 1.4]}}, "log10_share_of_sites_taken_if_it_did_not_react": {"r²SCAN+rVV10": [0.0, -0.2, -1.9, -3.3], "rev-vdW-DF2": [-0.1, -1.7, -3.5, -4.7], "optB88-vdW": [0.0, -1.3, -3.1, -4.4], "spread": [0.1, 1.5, 1.6, 1.4]}}, "reactions": [{"equation": "NMe₃ → C₃H₈N* + H*, by C–H scission", "vibrations": "calculated", "over_its_transition_state_from_the_bound_molecule": {"log10_prefactor_per_second_at_250_C": 12.5, "arrhenius_activation_energy_eV_at_250_C": {"r²SCAN+rVV10": 0.42, "rev-vdW-DF2": 0.42, "optB88-vdW": 0.52}, "log10_rate_constant_per_second": {"r²SCAN+rVV10": [7.5, 8.4, 9.1, 9.6], "rev-vdW-DF2": [7.5, 8.4, 9.1, 9.6], "optB88-vdW": [6.3, 7.5, 8.3, 8.9], "spread": [1.2, 0.9, 0.8, 0.7]}}, "log10_reverse_rate_constant_per_second": {"r²SCAN+rVV10": [-6.0, -2.3, 0.2, 2.0], "rev-vdW-DF2": [-3.5, -0.3, 1.9, 3.5], "optB88-vdW": [-2.8, 0.3, 2.4, 3.9], "spread": [3.2, 2.6, 2.2, 1.9]}, "log10_chance_that_a_colliding_molecule_reacts_before_it_leaves": {"r²SCAN+rVV10": [0.0, 0.0, 0.0, 0.0], "rev-vdW-DF2": [0.0, 0.0, 0.0, -0.1], "optB88-vdW": [0.0, 0.0, -0.1, -0.3], "spread": [0.0, 0.0, 0.1, 0.3]}, "log10_rate_per_site_per_second": {"r²SCAN+rVV10": [4.5, 4.5, 4.4, 4.4], "rev-vdW-DF2": [4.5, 4.5, 4.4, 4.3], "optB88-vdW": [4.5, 4.5, 4.4, 4.1], "spread": [0.0, 0.0, 0.0, 0.3]}}]}, "run_times": ["placing of the adsorbate's starts, by geometry alone: 3 s on 4 vCPUs (Intel Xeon).", "relaxations with a learned potential, and not DFT, 2 runs (77 atoms): 1 to 12 s each on one shared H100.", "anneals by molecular dynamics, and relaxations with a learned potential, and not DFT, 2 runs (77 atoms): 17 to 89 s each on one shared H100.", "search for poses with the learned potential PET-MAD-S 1.6.0 and D3 (77 atoms): 542 s on 16 vCPUs (Intel Xeon).", "r²SCAN+rVV10 relaxation, with the learned potential PET-MAD choosing the steps, 5 runs (64 to 77 atoms): 85 to 388 s each on 16 vCPUs (AMD EPYC, Intel Xeon).", "r²SCAN+rVV10 single point, with a search for lower electronic states, 6 runs (64 to 77 atoms): 496 to 656 s each on 16 vCPUs (AMD EPYC).", "r²SCAN+rVV10 relaxation of a molecule in the DFT code, with the learned potential PET-MAD choosing the steps (13 atoms): 27 s on 8 vCPUs (AMD EPYC).", "r²SCAN+rVV10 single point of a molecule in the DFT code, with a search for lower electronic states (13 atoms): 24 s on 8 vCPUs (AMD EPYC).", "search for the step's paths with the learned potential PET-MAD and D3(BJ) (77 atoms): 2,108 s on 16 vCPUs (Intel Xeon).", "r²SCAN+rVV10 search for saddles and their ends in the DFT code, with the learned potential PET-MAD choosing the steps (77 atoms): 4,229 s on 32 vCPUs (Intel Xeon).", "rev-vdW-DF2 single point, with a search for lower electronic states, 3 runs (64 to 77 atoms): 236 to 262 s each on 16 vCPUs (AMD EPYC).", "optB88-vdW single point, with a search for lower electronic states, 3 runs (64 to 77 atoms): 236 to 1,190 s each on 16 vCPUs (AMD EPYC, Intel Xeon).", "RPBE single point, with a search for lower electronic states, 3 runs (64 to 77 atoms): 229 to 277 s each on 16 vCPUs (AMD EPYC).", "rev-vdW-DF2 single point of a molecule in the DFT code, with a search for lower electronic states (13 atoms): 16 s on 8 vCPUs (AMD EPYC).", "optB88-vdW single point of a molecule in the DFT code, with a search for lower electronic states (13 atoms): 21 s on 8 vCPUs (AMD EPYC).", "RPBE single point of a molecule in the DFT code, with a search for lower electronic states (13 atoms): 10 s on 8 vCPUs (AMD EPYC).", "rev-vdW-DF2 single points on 3 structures in the DFT code, with a search for lower electronic states (77 atoms): 855 s on 16 vCPUs (AMD EPYC).", "optB88-vdW single points on 3 structures in the DFT code, with a search for lower electronic states (77 atoms): 836 s on 16 vCPUs (AMD EPYC).", "RPBE single points on 3 structures in the DFT code, with a search for lower electronic states (77 atoms): 953 s on 16 vCPUs (AMD EPYC).", "r²SCAN+rVV10 force constants by finite differences in the DFT code, 10 runs (64 to 77 atoms): 266 to 2,783 s each on 16 vCPUs (AMD EPYC, Intel Xeon).", "r²SCAN+rVV10 force constants by finite differences in the DFT code (13 atoms): 364 s on 8 vCPUs (AMD EPYC)."]}